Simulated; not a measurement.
{"formula": "Ti9Zn2Al", "space_group": "P4/mmm", "property": "magnetic moments under pressure", "method": {"name": "r²SCAN, from cells of slightly less and more volume with the shape and atoms relaxed, at 0 K", "program": "dft", "known_error": "In our tests of r²SCAN on three strongly magnetic metals, the net moment's fall with pressure was within 12% of the measured one in two of them, but three times too small in YFe₂, and in 29 crystals whose d ln m/d ln V was 1 or more, another meta-GGA found no magnetic order in half, and typically differed by a factor of two in the rest."}, "caution": "The crystal's structure or ground state is in some doubt; see the notes after the results.", "values": {"log_moment_slope_with_log_volume": 7.31, "hydrostatic_bulk_modulus_GPa": 108}, "structure": {"cell": {"a": 4.025, "c": 12.034}, "sites": [["Ti", "1a", 0, 0, 0], ["Ti", "2e", 0, 0.5, 0.5], ["Ti", "2g", 0, 0, 0.336], ["Ti", "4i", 0, 0.5, 0.1678], ["Zn", "2h", 0.5, 0.5, 0.3348], ["Al", "1c", 0.5, 0.5, 0]], "relaxed_in": "r²SCAN", "starting_structure": "a calculated one from the Alexandria database"}, "ground_state": {"method": "r²SCAN", "program": "dft", "energy_above_hull_meV_per_atom": 24, "magnetic_order": "antiferromagnetic"}, "notes_on_the_results": {"notes": ["With 2% less and more volume (steps of 0.02 in ln V), and the shape and atoms relaxed, in the same magnetic order, the pressure changes by +2.25 and −2.07 GPa, which is a bulk modulus of 108 GPa. Each 1% of volume changes a by 0.36% and c by 0.29%.", "The integral of the spin density's size, which is 0.31 μB per atom, changes by −14.90% when squeezed and by +14.35% when stretched, so d ln m/d ln V is 7.31.", "The remaining notes are on the crystal's structure and ground state.", "DFT often gives a metal weak moments that the real one lacks, so this one's may not be real."]}, "run_times": {"this_property": ["r²SCAN relaxation in a fixed cell, 5 runs (12 atoms, 432 k-points, spin-polarised): from 32 s (1 step) to 44 s (3 steps) on 16 vCPUs (AMD EPYC), summing to 3.2 min."]}}